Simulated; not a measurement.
{"formula": "La2MgZnTe5", "space_group": "Cmc2_1", "property": "point defect", "of": {"defect": "La on Zn's site"}, "method": {"name": "HSE06 supercell at one k-point, with the atoms held where r²SCAN+rVV10 left them after a search in PBEsol, and corrected for its size", "program": "VASP 6.6.1, with our DFT code for the band gap and the permittivities, and pydefect 0.10.1 for the correction"}, "notes": ["Charges from +1 to −1 were calculated, in a supercell of 54 atoms whose images lie 11.5 Å apart. There, at one mean-value k-point, away from Γ, VASP relaxed ten defect structures with PBEsol, and then, with r²SCAN+rVV10, the best at each charge that the defect held. A relaxation stops, often at its first step in the second functional, once it is predicted to gain under 4 meV more in the first or 8 meV in the second, and that gain is counted. One that runs out of steps may have up to 50 meV left. The size correction (after Kumagai and Oba) uses a static permittivity of 19 to 20 by axis.", "Only the nearest neighbours are listed, so longer bonds may be left out.", "A shallow level's depth isn't the hybrid's own, since the model takes its mass and permittivity from the study in r²SCAN.", "The remaining notes are on the crystal's structure and ground state.", "Without spin–orbit coupling, a narrow gap in r²SCAN+rVV10 of a compound of Sb, Te, Hg or Tl can be too wide as well as too narrow.", "With spin–orbit coupling a gap in r²SCAN+rVV10 is usually too narrow, so it needn't be nearer the real one than the gap without."], "caution": "Some of these results are doubtful; see the notes after them.", "structure": {"cell": {"a": 4.366, "b": 19.011, "c": 12.95}, "sites": [["La", "4a", 0, 0.1132, 0], ["La", "4a", 0, 0.1307, 0.3839], ["Mg", "4a", 0, 0.2025, 0.6738], ["Zn", "4a", 0, 0.4367, 0.2318], ["Te", "4a", 0, 0.0468, 0.6246], ["Te", "4a", 0, 0.2861, 0.0231], ["Te", "4a", 0, 0.3103, 0.3335], ["Te", "4a", 0, 0.3544, 0.688], ["Te", "4a", 0, 0.4977, 0.9078]], "relaxed_in": "r²SCAN+rVV10", "starting_structure": "a calculated one from the Alexandria database"}, "values": {"host_band_gap_eV": 1.37, "stable_charges": [1, 0], "further_charges_may_be_stable": true, "transition_levels": [{"charges": "+1/0", "above_valence_band_eV": 1.34, "below_conduction_band_eV": 0.04, "kind": "shallow donor"}]}, "ground_state": {"method": "r²SCAN+rVV10", "program": "our DFT code", "energy_above_hull_meV_per_atom": 21, "magnetic_order": "none"}, "notes_on_the_results": {"notes": ["VASP then ran HSE06 on two of the defect's structures and on the perfect cell, with the atoms held. Those are the states that were stable in r²SCAN or might become so, with any other spin that lay lowest in PBEsol but that neither of the two could hold, and the hybrid hasn't tested any other charge. The valence-band top is the perfect cell's highest level, moved by r²SCAN's step from its k-point to the true top, and the gap of 1.4 eV is HSE06's by our DFT code. These values leave out spin–orbit coupling, which narrows the ground state's gap by 0.20 eV.", "As the Fermi level rises through the gap, the defect's charge goes from +1 to 0. (+1/0) is shallow: no deeper state of its electron was found, and a hydrogen-like model with a calculated band mass of 0.97 free-electron masses binds it by roughly 0.035 eV. No negative state was found to be stable in the gap.", "Counting from the valence-band top, the study from r²SCAN+rVV10's energies, in the same gap, has (+1/0) shallow, about 0.035 eV from the conduction-band bottom by a hydrogen-like model.", "At a charge of +1, it has 5 Te at 2.93 to 3.42 Å, where Zn had 4 Te at 2.60 to 2.74 Å, and lies 0.6 Å off the site.", "In HSE06 some of the charge is in a band at a charge of 0, so that state is left out.", "Where La has a partly filled d or f shell, its levels are less sure, since its structures and spins come from semilocal functionals, and a hybrid too can misplace such a shell. Much of the conduction-band bottom lies on La, whose 4f levels r²SCAN+rVV10 misplaces, so the defect's levels are less sure than usual. At a charge of −1 the extra electrons spread widely from each of the search's usual starting structures that settled in PBEsol, whose conduction band lies too low. So four distorted starting structures were relaxed again at a k-point where that band lies 0.11 eV higher. None gave a settled structure with those electrons localised in the gap. A DX centre isn't ruled out.", "These further numbers aren't settled. A state at a charge of 0 isn't counted, since some of the charge is in a band. If it is counted, then by HSE06's own states, at +1 and 0, (+1/0) lies 0.26 eV inside the conduction band. The energy of so spread an electron depends on the cell. At its one k-point, the perfect crystal's lowest empty level lies 0.50 eV above the conduction-band bottom, and the electron gains up to 0.08 eV by exchange with itself."], "on_the_method": {"known_error": "This sort of defect wasn't checked systematically, but donors' levels deeper than 0.1 eV were 0.3 eV from measured ones on average, and anion vacancies' 0.5 eV."}}, "run_times": {"this_property": ["Our DFT code, r²SCAN single point, 2 runs (18 atoms): 21 s (20 k-points) and 51 s (80 k-points) on 4 vCPUs (AMD EPYC).", "Our DFT code, r²SCAN single point with band energies (18 atoms, 20 k-points, bands at 48 k-points): 22 s on 16 vCPUs (AMD EPYC).", "Our DFT code, r²SCAN single point with band energies, 2 runs (18 atoms): 28 s (60 k-points, bands at 4 k-points) and 34 s (20 k-points, bands at 16 k-points) on 4 vCPUs (AMD EPYC).", "Our DFT code, HSE06 single point with band energies (18 atoms, 48 k-points, bands at 1 k-point): 13 min on 32 vCPUs (AMD EPYC).", "Our DFT code, r²SCAN DFPT Γ-point phonons, permittivity and Born charges with their ground state (18 atoms, 81 k-points, further k-points of its own for the field's response): 5.0 min on 16 vCPUs (AMD EPYC).", "pydefect, finite-size charge corrections, 10 runs: 2 to 3 s each on 4 vCPUs, summing to 23 s.", "Its runs, timed or not, include those on the perfect crystal, and the semilocal search for the defect's structures."]}}